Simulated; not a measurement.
{"step": "Ti(NH3)Cl* → TiCl* + NH3*", "face": "TiN(100)", "about": "Part of a network of reactions for the thermal atomic layer deposition of TiN on itself. The slab was cut from the crystal at rev-vdW-DF2's lattice (a = 4.230 Å), and is 6.4 Å thick, with its lowest 50% of atoms held and N and Ti outermost. In rev-vdW-DF2 it had the lowest surface energy of 6 endings with the film's own formula, of 6 low-index faces that aren't polar, each in its smallest cell. In rev-vdW-DF2's tests of this slab with Cl, CO and an adatom, a finer k-mesh than the energies' moved an energy of adsorption by up to 0.03 eV (1.4%), a wider cell (where the site was the same) by 0.010 eV (0.5%), and more held layers by 0.12 eV (6.2%), where the percentages are of those energies' mean size. Its low work function can bring the program's warning of density in the vacuum, but 7.5 Å more vacuum moved the energies of NH₃, NH₂ and Br by under 0.001 eV (0.1% of their binding). Vibrations are taken on a rigid slab, so by the reduced mass the stretch of a bond to one of its N, other than H's, can be a quarter or more too low.", "method": "Plane-wave PAW DFT in our DFT code. rev-vdW-DF2 made the structures and vibrations, from starts that learned potentials proposed, and r²SCAN+rVV10, optB88-vdW and RPBE are single points on those structures. optB88-vdW is close kin to rev-vdW-DF2, so their agreement shows little, and RPBE has no dispersion, so it binds large fragments too weakly. A star marks what is adsorbed. Each fragment is alone in its cell on a clean face, where a film that grows is crowded and rough. Energies are electronic, with no zero-point energy unless they say so. The slab is Ti48N48, with its lowest 48 atoms held, in a cell of 1.07 nm² by 25 Å, with a dipole correction. Its k-mesh is 2×2 shifted for structures and 3×3 for energies, which are extrapolated from a Gaussian smearing of 0.2 eV. Each energy had a search for lower electronic states. rev-vdW-DF2's also tested for a magnet, and the other methods have spin only where it found one. Wavenumbers are with the slab held still, so by the reduced mass the stretch of a bond to one of its atoms is too low, by up to about half where that atom is much the lighter. Reactants and products are each at their lowest found, and apart, from runs that aren't among those timed here. Atoms count as bonded within 1.22 times the sum of their covalent radii plus 0.1 Å, and hollows of different stacking aren't told apart.", "search": "The learned potential PET-MAD began 18 scans and 40 guesses with the bonds half made, and refined the lowest, which it also tried at 24 other places. Another learned potential climbed from 32 copies of the lowest tops. DFT tried 3 of the lowest paths, and a lower one may exist. Moves between sites and conformers are taken to be faster than the step. One calculator jumped between all these structures, which is the likely cause of any warning on its trajectory's energy.", "known_errors": ["Against 15 barriers of small molecules on Ru, Rh, Ir and NiAl, derived from measurements (three are those of functionals that match molecular beams, one of them RPBE), the mean absolute error was 0.41 eV (46% of the mean size) in rev-vdW-DF2, 0.50 (55%) in r²SCAN+rVV10, 0.35 (39%) in optB88-vdW and 0.16 (18%) in RPBE. On average rev-vdW-DF2 put the 7 from the gas 0.56 eV (77%) too low, the 5 splittings on the surface 0.29 eV (31%) too low and the 3 recombinations 0.28 eV (22%) too high. In rev-vdW-DF2, 29 differences between them of over 0.2 eV (0.87 on average) were 58% off, and 86% had the right sign. So rev-vdW-DF2 missed our pass mark (0.2 eV and 25%, with differences under 50% off and 85% right in sign). RPBE met it. Trends between faces are barely tested. No measured case had a halogen, a precursor or a large ligand, or was on Mo or a silicide.", "In all 26 whole reactions that were checked against tabulated enthalpies (of metal halides, carbonyls and RuO₄), all four methods put the way from the gaseous precursor to the film too far uphill, by a mean 1.6 to 1.9 eV a molecule (47% to 57% of the mean size). Their spread doesn't show this error, and how it's shared among the steps is unknown.", "A random 162 steps were searched again on PET-MAD alone, about three times as hard and from another seed. In rev-vdW-DF2 its top was over 0.1 eV lower (about 14% of a typical barrier) in 24, and that much higher in 11. Only 10 of the lower ones were converged saddles that lead to the products, and those were at most 0.5 eV lower.", "As a test of the program alone, VASP made r²SCAN+rVV10 single points on the same structures for 1099 steps of smaller fragments without spin. Its barriers differed from our DFT code's by a mean 0.004 eV (0.6% of their mean size), and by at most 0.03."], "outcome": "The top is a saddle that was converged on DFT's forces, with a negative curvature along its mode. DFT relaxations from its two sides gave the structures before and after it. Those could stop at 0.05 eV/Å, so either may be a shelf and no true minimum.", "top_above_the_reactants_eV": {"rev-vdW-DF2": 0.57, "r²SCAN+rVV10": 0.44, "optB88-vdW": 0.56, "RPBE": 0.63, "range": "0.19 eV, 35% of their mean size (0.13 eV without RPBE)"}, "reaction_energy_eV": {"rev-vdW-DF2": 0.38, "r²SCAN+rVV10": 0.3, "optB88-vdW": 0.35, "RPBE": 0.43, "range": "0.13 eV, 36% of their mean size (0.08 eV without RPBE)", "signs": "agree"}, "rates": {"about": "By transition-state theory, at kT/h over the highest in free energy of the top and the two sides, with no tunnelling, diffusion or count of equivalent paths. Where two fragments meet, a constant is per site, and is to be multiplied by both coverages. The adsorbate's atoms vibrate harmonically on a rigid slab, with imaginary modes and those under 50 cm⁻¹ raised to that, which understates the entropy of what is loosely bound.", "°C": [200, 300, 400], "forward": {"rev-vdW-DF2_zero_point_change_to_the_top_eV": -0.02, "rev-vdW-DF2_prefactor_over_the_top_at_300_°C_per_s": "3.8e+12", "log10_rate_constant_per_s": {"rev-vdW-DF2": [6.7, 7.7, 8.5], "r²SCAN+rVV10": [8.0, 8.9, 9.4], "optB88-vdW": [6.8, 7.8, 8.6], "RPBE": [6.0, 7.2, 8.0], "range": [2.0, 1.7, 1.4], "range_without_RPBE": [1.3, 1.2, 0.9]}}, "backward": {"rev-vdW-DF2_zero_point_change_to_the_top_eV": -0.03, "rev-vdW-DF2_prefactor_over_the_top_at_300_°C_per_s": "1.8e+12", "log10_rate_constant_per_s": {"rev-vdW-DF2": [10.4, 10.7, 11.0], "r²SCAN+rVV10": [11.0, 11.2, 11.4], "optB88-vdW": [10.3, 10.7, 10.9], "RPBE": [10.3, 10.7, 10.9], "range": [0.7, 0.5, 0.5], "range_without_RPBE": [0.7, 0.5, 0.5]}}}, "in_rev-vdW-DF2": {"apart": {"Ti(NH3)Cl*": "Ti to 1 N and 4 Ti; Cl to 1 Ti", "TiCl*": "Ti to 1 N and 4 Ti; Cl to 1 Ti", "NH3*": "N to 1 Ti"}, "along_the_path": {"before": {"eV_against_the_top_on_the_structures_mesh": -0.58, "parting_Ti1–N3_Å": 2.21, "bonded": "Ti to 1 N and 4 Ti; Cl to 1 Ti"}, "top": {"eV_against_the_top_on_the_structures_mesh": 0.0, "parting_Ti1–N3_Å": 2.68, "bonded": "Ti to 1 N and 4 Ti; Cl to 1 Ti; N to 1 Ti"}, "after": {"eV_against_the_top_on_the_structures_mesh": -0.06, "parting_Ti1–N3_Å": 3.11, "bonded": "Ti to 1 N and 4 Ti; Cl to 1 Ti; N to 1 Ti"}}, "at_the_top": {"bonds_to_the_slab_Å": {"Ti1–N(s)": [1.89], "Ti1–Ti(s)": [2.81, 2.85, 3.06, 3.06], "Cl2–Ti(s)": [2.82], "N3–Ti(s)": [2.43]}, "own_bonds_Å": {"Ti1–Cl2": 2.34, "N3–H4": 1.03, "N3–H5": 1.03, "N3–H6": 1.03}, "bader_charge_e": 0.21, "bader_charges_e": {"Ti1": 0.96, "Cl2": -0.72, "N3": -1.15, "H4": 0.38, "H5": 0.35, "H6": 0.39}, "work_function_eV": {"clean": 3.17, "with_it": 3.16}, "d_band_centre_of_the_bonded_atoms_when_clean_eV": 0.79, "moment_of_the_cell_μB": 1.82, "largest_move_of_a_slab_atom_Å": 0.13, "wavenumbers_cm-1": "114i 73 76 79 103 139 213 224 270 341 393 523 1116 1575 1588 3218 3348 3413", "structure_Å": "Ti1 0.00 0.00 1.86; Cl2 0.22 -2.15 2.75; N3 -2.61 -0.38 2.35; H4 -2.31 -1.17 2.92; H5 -2.61 0.47 2.93; H6 -3.59 -0.55 2.07; Ti(s) -2.34 -0.34 -0.07; Ti(s) -0.65 2.25 -0.10; Ti(s) 1.95 0.53 -0.09; Ti(s) 0.22 -2.08 -0.06; N(s) -0.21 0.09 -0.01"}}, "run_times": ["a search for a fragment's poses with the learned potential PET-MAD (102 atoms): 389 s on 16 vCPUs (Intel Xeon).", "a search for a step's saddles with the learned potential PET-MAD (102 atoms): 1,240 s on 16 vCPUs (AMD EPYC).", "rev-vdW-DF2 search for a saddle and its ends in our DFT code, with the learned potential PET-MAD choosing the steps, 2 runs (102 atoms): 905 to 1,061 s each on 16 vCPUs (AMD EPYC, Intel Xeon).", "rev-vdW-DF2 relaxation of a slab in our DFT code (96 atoms): 72 s on 16 vCPUs (Intel Xeon).", "rev-vdW-DF2 single point on a slab in our DFT code, with a search for lower electronic states, 2 runs (96 atoms): 53 to 339 s each on 16 vCPUs (AMD EPYC, Intel Xeon).", "r²SCAN+rVV10 single point on a slab in our DFT code, with a search for lower electronic states (96 atoms): 141 s on 16 vCPUs (AMD EPYC).", "optB88-vdW single point on a slab in our DFT code, with a search for lower electronic states (96 atoms): 53 s on 16 vCPUs (AMD EPYC).", "RPBE single point on a slab in our DFT code, with a search for lower electronic states (96 atoms): 125 s on 16 vCPUs (Intel Xeon).", "searches for saddles and their ends with a learned potential, and not DFT (102 atoms): 43 s on one shared H100.", "rev-vdW-DF2 single point on a slab in our DFT code, with a search for lower electronic states (102 atoms): 408 s on 32 vCPUs (Intel Xeon).", "r²SCAN+rVV10 single point on a slab in our DFT code, with a search for lower electronic states (102 atoms): 594 s on 32 vCPUs (Intel Xeon).", "optB88-vdW single point on a slab in our DFT code, with a search for lower electronic states (102 atoms): 306 s on 32 vCPUs (Intel Xeon).", "RPBE single point on a slab in our DFT code, with a search for lower electronic states (102 atoms): 424 s on 32 vCPUs (Intel Xeon).", "rev-vdW-DF2 force constants of an adsorbate by finite differences in our DFT code (102 atoms): 1,630 s on 16 vCPUs (AMD EPYC)."]}